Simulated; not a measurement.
{"formula": "Sr4SiAs4", "space_group": "P4_2/nmc", "property": "spin–orbit splittings at the band edges", "method": {"name": "r²SCAN with spin–orbit coupling", "program": "dft", "known_error": "In our tests on 11 semiconductors with no atom heavier than tellurium, r²SCAN's split-off energies were typically 5% under the measured ones (in Carrier and Wei, arXiv:cond-mat/0403409), while its gaps are usually too narrow, and its spin splittings have had only one test against measurement (Sakano et al., arXiv:1205.3005)."}, "notes": ["The bands, and so the gap, were made self-consistent with spin–orbit coupling, with no atom moved.", "The crystal has an inversion, which with time reversal keeps every level twofold, so no band's spins are split.", "Coordinates of k are in the reciprocal axes of the conventional cell."], "caution": "The crystal's structure or ground state is in some doubt; see the notes after the results.", "structure": {"origin_choice": 2, "cell": {"a": 8.884, "c": 6.505}, "sites": [["Sr", "8g", 0.25, 0.0184, 0.5661], ["Si", "2a", 0.75, 0.25, 0.75], ["As", "8g", 0.25, 0.5248, 0.0487]], "relaxed_in": "r²SCAN+rVV10", "starting_structure": "a calculated one from the Alexandria database"}, "values": {"r²SCAN_gap_without_the_coupling_eV": 0.68, "r²SCAN_gap_with_the_coupling_eV": 0.63, "valence_top_at": "near k = (0, 0, 0.08)", "conduction_bottom_at": "near k = (0, 0, 0.12)", "valence_spin_splitting_meV": 0, "valence_spin_splitting_coefficient_α_eV_Å": 0, "conduction_spin_splitting_meV": 0, "conduction_spin_splitting_coefficient_α_eV_Å": 0}, "ground_state": {"method": "r²SCAN+rVV10", "program": "dft", "energy_above_hull_meV_per_atom": 31, "magnetic_order": "none"}, "notes_on_the_results": {"notes": ["Without the coupling, neither edge is a threefold level that lies clear of the other bands, so no split-off energy is given.", "The remaining notes are on the crystal's structure and ground state.", "The crystal lies 31 meV per atom above another structure of this formula, one from the Materials Project in space group P-43n.", "At its size, the gap in r²SCAN+rVV10 is typically 20 to 40% too narrow, by our tests, and can be under half the real one."]}, "run_times": {"this_property": ["r²SCAN single point, 2 runs (18 atoms): 12 s (16 k-points) and 20 s (72 k-points) on 4 vCPUs (AMD EPYC).", "r²SCAN single point with band energies (18 atoms, 54 k-points, bands at 54 k-points): 19 s on 16 vCPUs (AMD EPYC).", "r²SCAN single point with band energies, 2 runs (18 atoms, 54 k-points): 20 s (bands at 3 k-points) and 21 s (bands at 6 k-points) on 4 vCPUs (AMD EPYC).", "r²SCAN+SOC single point with band energies (18 atoms, 36 k-points, with a search for the band edges over many further k-points): 27 s on 16 vCPUs (AMD EPYC).", "Together these used 17 vCPU-minutes."]}}